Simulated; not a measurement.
{"formula": "V2O5", "space_group": "Pnma", "property": "point defect", "of": {"defect": "interstitial O"}, "method": {"name": "HSE06 supercell at one k-point, with the atoms held where r²SCAN+rVV10 left them after a search in PBEsol, and corrected for its size", "program": "VASP 6.6.1, with our DFT code for the band gap and the permittivities, and pydefect 0.10.1 for the correction", "known_error": "This sort of defect wasn't checked systematically, but donors' levels deeper than 0.1 eV were 0.3 eV from measured ones on average, and anion vacancies' 0.5 eV."}, "notes": ["Charges from +4 to −2 were calculated, in a supercell of 84 atoms whose images lie 9.8 Å apart. There, at one mean-value k-point, away from Γ, VASP relaxed 29 defect structures with PBEsol, and then, with r²SCAN+rVV10, the best at each charge that the defect held. A relaxation stops, often at its first step in the second functional, once it is predicted to gain under 4 meV more in the first or 8 meV in the second, and that gain is counted. One that runs out of steps may have up to 50 meV left. The size correction (after Kumagai and Oba) uses a static permittivity of 7 to 21 by axis.", "Each charge's spin was chosen in PBEsol, at a k-point that splits degenerate levels, so a higher one may be the true one. Only its likeliest places were calculated, so a lower one may have been missed. Only the nearest neighbours are listed, so longer bonds may be left out.", "The remaining notes are on the crystal's structure and ground state.", "In our tests on thirteen oxides of pentavalent V, the gap in r²SCAN was from 13% narrower than the measured one to 30% wider, and more often wider."], "caution": "Some of these results are doubtful; see the notes after them.", "structure": {"cell": {"a": 9.897, "b": 3.555, "c": 9.849}, "sites": [["V", "4c", 0.0703, 0.25, 0.1064], ["V", "4c", 0.374, 0.25, 0.0168], ["O", "4c", 0.0711, 0.25, 0.5372], ["O", "4c", 0.2441, 0.25, 0.1437], ["O", "4c", 0.2882, 0.25, 0.8826], ["O", "4c", 0.4359, 0.25, 0.544], ["O", "4c", 0.4955, 0.25, 0.2523]], "relaxed_in": "r²SCAN+rVV10", "starting_structure": "a calculated one from the Materials Project"}, "values": {"host_band_gap_eV": 3.56, "stable_charges": [4, 2, 0], "transition_levels": [{"charges": "+4/+2", "above_valence_band_eV": 0.27, "below_conduction_band_eV": 3.3}, {"charges": "+2/0", "above_valence_band_eV": 2.36, "below_conduction_band_eV": 1.2}]}, "ground_state": {"method": "r²SCAN+rVV10", "program": "our DFT code", "energy_above_hull_meV_per_atom": 26, "magnetic_order": "none"}, "notes_on_the_results": {"notes": ["VASP then ran HSE06 on seven of the defect's structures and on the perfect cell, with the atoms held. Those are the states that were stable in r²SCAN or might become so, and the hybrid hasn't tested any other charge. The valence-band top is the perfect cell's highest level, moved by r²SCAN's step from its k-point to the true top, and the gap of 3.6 eV is HSE06's by our DFT code.", "As the Fermi level rises through the gap, the defect's charge goes from +4 to +2, then 0. (+4/+2) lies 0.27 eV above the valence-band top and 3.30 eV below the conduction-band bottom. It takes more than one electron at once (negative U), and there the charge +3 lies 0.96 eV higher. (+2/0) lies 2.36 eV above the valence-band top and 1.20 eV below the conduction-band bottom. It takes more than one electron at once (negative U), and there the charge +1 lies 0.25 eV higher. No negative state was found to be stable in the gap (though the crossing (0/−2) lies only 0.28 eV inside the conduction band).", "Counting from the valence-band top, the study from r²SCAN+rVV10's energies, in the same gap, has (+4/+2) at 0.35 eV; (+2/0) at 2.24 eV; (0/−2) at 3.53 eV.", "At a charge of 0, it has 1 O at 1.44 Å. At a charge of +2, with two unpaired electrons and 94% of the atoms' spin on two O, it has 1 O at 1.23 Å, and one V atom has moved 0.8 Å away from it. At a charge of +4, it has 2 O at 1.27 to 1.30 Å, and one O atom has moved 1.1 Å towards it.", "At a charge of +2, HSE06 leaves a force of 3.0 eV/Å, net of any in the perfect cell, on an atom, so that state might gain up to some tenths of an eV by relaxing.", "That near the valence-band top, and at so high a charge, (+4/+2) may not lie in the gap at all, given the error of the correction for the cell's size.", "In the study in r²SCAN, the last hole at a charge of +4 is bound hardly more deeply, if at all, than one that traps itself in the perfect crystal, which gains 0.51 eV with its self-interaction avoided. So it may belong or pass to the host, and that charge may not be stable. In such a compound of V, HSE06's gap may be too wide as well as too narrow, and the levels' depths err with it.", "The remaining notes are on the crystal's structure and ground state.", "The crystal lies 26 meV per atom above another structure of this formula, one from our own calculations in space group P4/n."]}, "run_times": {"this_property": ["Our DFT code, r²SCAN single point (28 atoms, 32 k-points): 16 s on 4 vCPUs (AMD EPYC).", "Our DFT code, r²SCAN single point (28 atoms, 108 k-points): 9 s on 16 vCPUs (AMD EPYC).", "Our DFT code, r²SCAN single point with band energies, 3 runs (28 atoms, 32 k-points): from 8 s (bands at 30 k-points) to 13 s (bands at 67 k-points) on 16 vCPUs (AMD EPYC), summing to 29 s.", "Our DFT code, r²SCAN single point with band energies (28 atoms, 72 k-points, bands at 4 k-points): 19 s on 4 vCPUs (AMD EPYC).", "Our DFT code, HSE06 single point with band energies (28 atoms, 32 k-points, bands at 2 k-points): 3.0 min on 16 vCPUs (AMD EPYC).", "Our DFT code, r²SCAN DFPT Γ-point phonons, permittivity and Born charges with their ground state (28 atoms, 40 k-points, further k-points of its own for the field's response): 83 s on 16 vCPUs (AMD EPYC).", "pydefect, finite-size charge corrections, 35 runs: 2 to 4 s each on 4 vCPUs, summing to 83 s.", "Its runs, timed or not, include those on the perfect crystal, and the semilocal search for the defect's structures."]}}